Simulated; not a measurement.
{"subject": "A step of wet etching: the Si–F bond of SiH₂(SiH₃)–F, attacked in water by OH⁻, with 3 further water molecules", "context": "The cluster is a free molecule that stands for one site of silicon after a halogen's etch, with no lattice to hold it. The etchant is met in TMAH, KOH and ammonia baths. Clusters and etchants are crossed systematically, so this needn't be a workable etch, and one step's rate isn't a film's etch rate.", "cluster_smiles": "[SiH3][SiH2:1][F:2]", "etchant_smiles": "[OH-:3]", "numbered_atoms": "1 is the centre, 2 leaves it, and 3 or an atom like it attacks. Protons on N, O, S and halogens are free to move, so the names are of the starting forms.", "total_charge": -1, "method": {"search": "A learned potential (OrbMol-v2), with a correction for the solvent that we fitted to DFT, searched at random for the complexes, intermediates and saddles, with protons passing directly or by way of the other molecules. It kept only paths on which the named etchant breaks the named bond, though a water may bind the centre too, and which leave the cluster's other bonds whole. So an attack by another of the molecules, on another bond or on a capping group may be faster. Most of that search ran on a quicker network that we taught to copy the potential, which then refined the lowest. All structures are closed shells, so no path by way of radicals, or of the solid's own electrons and holes, was searched.", "structures_and_vibrations": "B3LYP-D4 in PySCF, in a C-PCM continuum of water with SMD's radii (but at least 2 Å for metals), then converged the lowest candidates, followed each saddle downhill to both its ends by relaxations in short steps, and gave the vibrations, by differences of its forces. Its basis is def2-SVP on H to F, and def2-TZVP on heavier atoms without the main groups' f functions, with diffuse functions on N, chalcogens and halogens. Every structure, vibration and energy here is from DFT or beyond. ", "energies": "Final energies are single points by PySCF, in the def2-TZVPD basis with density fitting, in SMD's continuum of water at 25 °C, with SMD18's radii for Br and I and at least 2 Å for each metal. Elements past Kr have def2's scalar-relativistic core potentials, and there is no other relativity, no spin–orbit coupling and no counterpoise correction. The second continuum is C-PCM, with 1.2 times the van der Waals radii (1.32 Å for H, and at least 2.4 Å for metals) and no surface tensions. The values in a vacuum are on the same structures. There most ions with two or more negative charges don't bind their last electrons, which only the basis holds in. CCSD(T) is a composite estimate of its basis limit in a vacuum, with ωB97M-V's solvation energy added: Hartree–Fock in quadruple zeta, MP2's correlation extrapolated from triple and quadruple zeta (both by PySCF), and Psi4's DLPNO-CCSD(T) less its local MP2 in triple zeta, with its normal cut-offs, but for a tight one on pairs and looser ones on triples. The bases are jun-cc-pV(n+d)Z for H, B to F and Al to Cl, cc-pwCVnZ for the d block, and aug-cc-pwCVnZ less its highest diffuse shell for the heavier p block, with core potentials from Cu on. The d block's outer cores and the heavier p block's d shells are correlated, and other cores are frozen. On 14 small reactions of ours, the local approximation was 0.014 eV (0.6% of their mean size) from canonical CCSD(T) on average, and at most 0.04 eV (3%), and bound every complex a little too weakly.", "charges_and_bond_orders": "Charges, Wiberg's bond orders (both in intrinsic atomic orbitals) and frontier levels are ωB97M-V's in SMD. Atoms are numbered by their lines in that point's own structure, and angles are in degrees.", "free_energies": "A free energy adds to each method's energy the zero-point and thermal terms of a rigid rotor and harmonic oscillator, with Grimme's free-rotor entropy for soft modes, at 1 mol/L. Each state is the lowest arrangement that was found for it, with no symmetry number or entropy of conformers, so values are for one bond. Changes of conformer and of hydrogen bonds, the moves of protons away from an intermediate's centre or within the reactants' and products' complexes, and a metal's uptake of water are all taken to be fast.", "barriers_and_rates": "The barrier is the largest rise in free energy along the path, from the separate reactants, their complex, or any intermediate that is reached before that rise's top. B3LYP-D4, with estimated thermal terms, judges which minima off the path are so reached. But where such a minimum seemed deep enough to raise the barrier, and its way in lay within about 30 kJ/mol of that top, ωB97M-V at 25 °C settles it for all methods. Every method's barrier is along the path that is lowest by ωB97M-V, which needn't be its own lowest. Rates are Eyring's, with no tunnelling or recrossing. The continuum is that of pure water at 25 °C at every temperature, which is a rough stand-in for a hot or concentrated bath, and its own entropy is counted in the energy. Bringing molecules together costs a gas's entropy here, so a barrier from the separate reactants probably grows too fast with temperature, by roughly 15 kJ/mol in 100 K, and these rates give no reliable activation energy."}, "known_errors": "These calculations missed their check against measurements, in every method. On 31 measured rates of molecules in water, ωB97M-V's barriers are 13 kJ/mol (17%) off on average, which is over a hundredfold in rate. It orders 49 of 53 clearly different pairs of molecules' rates rightly, but its differences are about as far off as the measured ones are large. Against 19 etch rates of Si, Ge and their compounds, each taken as one site's barrier, it's 27 kJ/mol (30%) off, and orders only 16 of 21 clear pairs rightly, so it doesn't predict selectivities. Its 22 activation energies are 30 kJ/mol (51%) too low on average. No molecule tested an oxidation, fluoride's attack on Si, or any bond of Si or Ge but Si–O, and nothing tested HfO₂, ZrO₂, a low-k film or any III–V compound but AlN. Water's own path also runs in such a bath, so a barrier above water's doesn't mean that this etchant slows the step. In our own tests, three new searches in place of the one, with an earlier and less thorough way of following them up, moved 102 barriers by 4 kJ/mol (6%) on average, 13 of them by over 10, and by at most 26. Converging and vibrating the structures again in a triple-zeta basis on every atom moved 21 smaller cases' barriers by 1.2 kJ/mol (1.4%) on average, and by at most 4. The forces leave out the grid's response. Adding it, on a finer grid, moved 34 structures' free energies by 0.3 kJ/mol on average (0.4% of a typical barrier), and by at most 3.", "separate_reactants": {"about": "The zero of every level is the cluster alone at 1 mol/L, and the etchant together with its waters at 1 mol/L, each in the continuum.", "cluster": {"centre": "Si2", "centre's_charge": 0.93, "centre's_neighbours": [{"atoms": "Si2–F1", "group": "F, which leaves", "length_ang": 1.64, "bond_order": 0.6, "charge": -0.6, "hydrogen_bonds_accepted": 0}, {"atoms": "Si2–Si3", "group": "SiH₃", "length_ang": 2.348, "bond_order": 0.98, "charge": 0.37, "angle_from_the_leaving_atom": 109}, {"atoms": "Si2–H4", "group": "H", "length_ang": 1.483, "bond_order": 0.92, "charge": -0.16, "angle_from_the_leaving_atom": 106}, {"atoms": "Si2–H5", "group": "H", "length_ang": 1.483, "bond_order": 0.92, "charge": -0.16, "angle_from_the_leaving_atom": 106}], "highest_filled_eV": -10.294, "lowest_empty_eV": 0.876}, "etchant_with_its_waters": {"molecules": "OH⁻ + 3 H₂O", "highest_filled_eV": -9.85}}, "mechanism": "associative: the centre takes a new group, and the bond breaks afterwards", "lowest_path_found": [{"point": "the reactants' complex", "molecules": "Si₂H₅F + OH⁻ + 3 H₂O", "free_energy_at_25_C_kJ_per_mol": {"ωB97M-V": 34.5, "PBE0-D3(BJ)": 35.0, "r²SCAN-D4": 32.9, "LC-ωPBE-D3(BJ)": 36.7, "CCSD(T)": 35.8, "ωB97M-V in C-PCM": 40.7}, "energy_without_thermal_terms_by_ωB97M-V_kJ_per_mol": -18.7, "centre": "Si2", "centre's_charge": 0.91, "centre's_neighbours": [{"atoms": "Si2–F3", "group": "F, which leaves", "length_ang": 1.645, "bond_order": 0.59, "charge": -0.59, "hydrogen_bonds_accepted": 1}, {"atoms": "Si2–Si1", "group": "SiH₃", "length_ang": 2.348, "bond_order": 0.98, "charge": 0.36, "angle_from_the_leaving_atom": 110}, {"atoms": "Si2–H11", "group": "H", "length_ang": 1.483, "bond_order": 0.92, "charge": -0.15, "angle_from_the_leaving_atom": 105}, {"atoms": "Si2–H12", "group": "H", "length_ang": 1.481, "bond_order": 0.93, "charge": -0.15, "angle_from_the_leaving_atom": 106}]}, {"point": "held point 1", "what": "No lower saddle was found for this part, in which Si2–O4 forms and H13 moves from O4 to O5. In its place this is the structure relaxed with Si2–O4 held apart, from which DFT falls to the bonded side when it's let go.", "force_left_on_that_bond_eV_per_ang": 0.08, "free_energy_at_25_C_kJ_per_mol": {"ωB97M-V": 32.2, "PBE0-D3(BJ)": 33.6, "r²SCAN-D4": 31.4, "LC-ωPBE-D3(BJ)": 33.6, "CCSD(T)": 34.9, "ωB97M-V in C-PCM": 36.7}, "energy_without_thermal_terms_by_ωB97M-V_kJ_per_mol": -20.7, "note": "By ωB97M-V, with the thermal terms, it lies under a neighbouring minimum, and so is no barrier from that side.", "centre": "Si2", "centre's_charge": 0.91, "centre's_neighbours": [{"atoms": "Si2–F3", "group": "F, which leaves", "length_ang": 1.647, "bond_order": 0.59, "charge": -0.6, "hydrogen_bonds_accepted": 0}, {"atoms": "Si2–Si1", "group": "SiH₃", "length_ang": 2.351, "bond_order": 0.98, "charge": 0.36, "angle_from_the_leaving_atom": 106}, {"atoms": "Si2–O4", "group": "OH₂", "length_ang": 3.367, "bond_order": 0.04, "charge": -0.87, "hydrogen_bonds_accepted": 0, "angle_from_the_leaving_atom": 172}, {"atoms": "Si2–H11", "group": "H", "length_ang": 1.481, "bond_order": 0.92, "charge": -0.16, "angle_from_the_leaving_atom": 105}, {"atoms": "Si2–H12", "group": "H", "length_ang": 1.479, "bond_order": 0.92, "charge": -0.16, "angle_from_the_leaving_atom": 105}]}, {"point": "intermediate 1", "what": "an adduct", "molecules": "Si₂H₆OF⁻ + 3 H₂O", "free_energy_at_25_C_kJ_per_mol": {"ωB97M-V": -21.7, "PBE0-D3(BJ)": -13.7, "r²SCAN-D4": -16.3, "LC-ωPBE-D3(BJ)": -16.8, "CCSD(T)": -13.9, "ωB97M-V in C-PCM": -25.4}, "energy_without_thermal_terms_by_ωB97M-V_kJ_per_mol": -93.5, "centre": "Si2", "centre's_charge": 0.92, "centre's_neighbours": [{"atoms": "Si2–F3", "group": "F, which leaves", "length_ang": 1.868, "bond_order": 0.35, "charge": -0.68, "hydrogen_bonds_accepted": 1}, {"atoms": "Si2–Si1", "group": "SiH₃", "length_ang": 2.362, "bond_order": 0.94, "charge": 0.29, "angle_from_the_leaving_atom": 85}, {"atoms": "Si2–O6", "group": "OH", "length_ang": 1.808, "bond_order": 0.52, "charge": -0.92, "hydrogen_bonds_accepted": 1, "angle_from_the_leaving_atom": 175}, {"atoms": "Si2–H11", "group": "H", "length_ang": 1.491, "bond_order": 0.9, "charge": -0.2, "angle_from_the_leaving_atom": 88}, {"atoms": "Si2–H12", "group": "H", "length_ang": 1.486, "bond_order": 0.9, "charge": -0.2, "angle_from_the_leaving_atom": 86}]}, {"point": "saddle 1", "what": "Between the two ends of its descents, Si2–F3 breaks.", "unstable_mode_per_cm": "115i", "that_mode_mostly_changes": ["Si2–F3"], "free_energy_at_25_C_kJ_per_mol": {"ωB97M-V": -15.8, "PBE0-D3(BJ)": -7.4, "r²SCAN-D4": -12.3, "LC-ωPBE-D3(BJ)": -10.2, "CCSD(T)": -9.1, "ωB97M-V in C-PCM": -13.6}, "energy_without_thermal_terms_by_ωB97M-V_kJ_per_mol": -81.2, "centre": "Si2", "centre's_charge": 0.89, "centre's_neighbours": [{"atoms": "Si2–F3", "group": "F, which leaves", "length_ang": 2.153, "bond_order": 0.2, "charge": -0.67, "hydrogen_bonds_accepted": 2}, {"atoms": "Si2–Si1", "group": "SiH₃", "length_ang": 2.349, "bond_order": 0.95, "charge": 0.32, "angle_from_the_leaving_atom": 85}, {"atoms": "Si2–O5", "group": "OH", "length_ang": 1.696, "bond_order": 0.7, "charge": -0.88, "hydrogen_bonds_accepted": 1, "angle_from_the_leaving_atom": 81}, {"atoms": "Si2–H11", "group": "H", "length_ang": 1.519, "bond_order": 0.83, "charge": -0.24, "angle_from_the_leaving_atom": 175}, {"atoms": "Si2–H12", "group": "H", "length_ang": 1.485, "bond_order": 0.9, "charge": -0.18, "angle_from_the_leaving_atom": 82}], "other_imaginary_modes_counted_as_real_per_cm": ["36i"]}, {"point": "the products' complex", "molecules": "Si₂H₆O + F⁻ + 3 H₂O", "free_energy_at_25_C_kJ_per_mol": {"ωB97M-V": -31.7, "PBE0-D3(BJ)": -32.6, "r²SCAN-D4": -33.8, "LC-ωPBE-D3(BJ)": -32.2, "CCSD(T)": -29.2, "ωB97M-V in C-PCM": -30.6}, "energy_without_thermal_terms_by_ωB97M-V_kJ_per_mol": -96.3, "centre": "Si2", "centre's_charge": 0.86, "centre's_neighbours": [{"atoms": "Si2–F3", "group": "F, which leaves", "length_ang": 3.524, "bond_order": 0, "charge": -0.69, "hydrogen_bonds_accepted": 3}, {"atoms": "Si2–Si1", "group": "SiH₃", "length_ang": 2.356, "bond_order": 0.96, "charge": 0.32}, {"atoms": "Si2–O4", "group": "OH", "length_ang": 1.656, "bond_order": 0.77, "charge": -0.93, "hydrogen_bonds_accepted": 1}, {"atoms": "Si2–H11", "group": "H", "length_ang": 1.491, "bond_order": 0.9, "charge": -0.18}, {"atoms": "Si2–H12", "group": "H", "length_ang": 1.486, "bond_order": 0.93, "charge": -0.16}]}], "barrier": {"at_25_C_kJ_per_mol": {"ωB97M-V": 34.5, "PBE0-D3(BJ)": 35.0, "r²SCAN-D4": 32.9, "LC-ωPBE-D3(BJ)": 36.7, "CCSD(T)": 35.8, "ωB97M-V in C-PCM": 40.7}, "range_over_the_methods_kJ_per_mol": 7.8, "that_range_as_percent_of_ωB97M-V's_barrier": 23, "by_ωB97M-V_it_runs": "from the separate reactants to the reactants' complex", "its_parts_by_ωB97M-V_kJ_per_mol": {"energy_in_a_vacuum": -27.0, "the_continuum": 8.3, "zero_point_energy": 6.6, "thermal_enthalpy": 2.6, "minus_T_times_entropy": 44.0}, "the_same_rise_by_the_structures'_B3LYP-D4_kJ_per_mol": 36.0}, "rates": [{"celsius": 25, "barrier_by_ωB97M-V_kJ_per_mol": 34.5, "log10_of_the_rate_per_second_with_1_mol_per_L_of_etchant": {"ωB97M-V": 6.7, "PBE0-D3(BJ)": 6.7, "r²SCAN-D4": 7.0, "LC-ωPBE-D3(BJ)": 6.4, "CCSD(T)": 6.5, "ωB97M-V in C-PCM": 5.7}}, {"celsius": 80, "barrier_by_ωB97M-V_kJ_per_mol": 43.2, "log10_of_the_rate_per_second_with_1_mol_per_L_of_etchant": {"ωB97M-V": 6.5, "PBE0-D3(BJ)": 6.4, "r²SCAN-D4": 6.7, "LC-ωPBE-D3(BJ)": 6.2, "CCSD(T)": 6.3, "ωB97M-V in C-PCM": 5.6}}], "net_reaction": {"about": "That bond's reaction with the neutral reagent, between separate molecules in the continuum with no explicit water, each at 1 mol/L but for water, which is pure. Against eight measured equilibria, ωB97M-V's net reactions are 28 kJ/mol (109%) too favourable for the four in which HF replaces a borate's OH, and 6 (47%) off on average for the rest. Against the NBS tables (Wagman et al., J. Phys. Chem. Ref. Data 11, Suppl. 2, 1982), ωB97M-V in SMD hydrates a lone HF 14 kJ/mol (43%) too weakly, and a water 4 kJ/mol (16%) too strongly, which by itself makes the side with HF too high.", "smiles": "F[SiH2][SiH3] + O >> F + O[SiH2][SiH3]", "free_energy_at_25_C_kJ_per_mol": {"ωB97M-V": 32.1, "PBE0-D3(BJ)": 30.2, "r²SCAN-D4": 33.4, "LC-ωPBE-D3(BJ)": 30.9, "CCSD(T)": 31.8, "ωB97M-V in C-PCM": 29.2}, "energy_without_thermal_terms_by_ωB97M-V_kJ_per_mol": 41.1}, "other_saddles_or_held_points": {"about": "These are the structures' own B3LYP-D4 energies, with no thermal terms, above the reactants' complex. None is on the paths above.", "list": [{"between": ["intermediate 1", "an adduct"], "is_a_saddle": true, "energy_kJ_per_mol": -13.3, "changing_bonds_ang": ["O–H 1.03", "O–H 1.26", "O–H 1.18", "O–H 1.54"]}, {"between": ["the reactants' complex", "an adduct"], "is_a_saddle": false, "energy_kJ_per_mol": 1.2, "changing_bonds_ang": ["Si–O 3.37"]}]}, "starts_in_the_search": 9366, "doubts": ["Some of these results are doubtful; see the notes after them."], "series": ["Si–F, with H or SiH₃ on the centre, in which what changes is the number of SiH₃ groups on the centre", "SiH₂(SiH₃)–F with each etchant"], "structures_ang": {"the separate cluster": ["F 0.768 0.328 -2.106", "Si 0.997 -0.154 -0.556", "Si -1.007 0.138 0.632", "H 2.106 0.674 -0.023", "H 1.417 -1.574 -0.622", "H -2.090 -0.667 0.011", "H -0.794 -0.316 2.031", "H -1.397 1.571 0.634"], "the reactants' complex": ["Si -0.684 1.213 1.660", "Si -0.936 -1.051 2.234", "F -1.373 -1.919 0.906", "O 0.874 -0.103 -2.095", "O -1.681 -0.409 -1.648", "O 1.493 2.429 -1.951", "O 1.873 -1.447 -0.098", "H 0.426 1.414 0.700", "H -1.950 1.732 1.084", "H -0.386 1.948 2.918", "H -2.035 -1.246 3.210", "H 0.305 -1.673 2.750", "H 1.140 -0.483 -2.944", "H -1.714 -1.025 -0.901", "H -0.689 -0.301 -1.843", "H 1.255 2.679 -1.046", "H 1.258 1.440 -2.013", "H 1.340 -2.252 -0.026", "H 1.484 -0.947 -0.895"], "held point 1": ["Si 1.107 -2.177 0.626", "Si -1.086 -1.399 0.957", "F -1.509 -1.845 2.485", "O -0.686 -0.410 -2.236", "O 0.446 1.655 -1.138", "O -1.692 2.837 -0.200", "O 1.815 1.437 1.074", "H 1.073 -3.659 0.493", "H 1.710 -1.599 -0.599", "H 1.940 -1.830 1.805", "H -2.086 -2.043 0.075", "H -1.231 0.073 0.925", "H -0.205 0.392 -1.829", "H -0.859 2.390 -0.574", "H 1.145 1.313 1.761", "H -2.083 2.169 0.382", "H 0.897 2.218 -1.782", "H 1.287 1.523 0.208", "H 0.015 -1.047 -2.435"], "intermediate 1": ["Si -0.931 1.502 0.894", "Si -1.467 -0.170 -0.686", "F -2.153 -1.102 0.780", "O 2.213 -0.979 0.790", "O 0.007 -2.314 1.959", "O -0.676 0.624 -2.105", "O 1.935 0.537 -1.502", "H -2.154 1.980 1.607", "H -0.008 1.007 1.955", "H -0.287 2.717 0.310", "H -2.844 -0.140 -1.256", "H -0.617 -1.364 -0.928", "H 2.530 -0.344 1.449", "H -0.797 -1.908 1.570", "H 0.753 -1.840 1.529", "H 0.984 0.595 -1.800", "H -0.982 1.524 -2.295", "H 2.407 0.116 -2.236", "H 2.086 -0.443 -0.032"], "saddle 1": ["Si 0.288 1.250 -1.408", "Si -1.489 0.241 -0.250", "F -0.148 -1.433 -0.053", "O 0.649 1.567 2.614", "O -1.454 0.108 1.440", "O 2.011 -0.650 1.344", "O 0.321 -2.656 -2.323", "H 0.961 2.251 -0.530", "H 1.344 0.351 -1.944", "H -0.268 2.019 -2.563", "H -2.439 1.425 -0.263", "H -2.293 -0.758 -0.998", "H -0.181 1.191 2.245", "H -0.995 -0.705 1.708", "H 0.814 2.361 2.083", "H 1.248 -0.981 0.813", "H 1.649 0.129 1.813", "H -0.152 -3.499 -2.272", "H 0.134 -2.208 -1.457"], "the products' complex": ["Si -0.036 -1.216 -1.744", "Si -1.854 -0.477 -0.442", "F 0.295 1.704 1.301", "O -1.400 -0.134 1.113", "O 0.636 -1.909 2.080", "O 2.381 0.151 1.277", "O 0.135 2.904 -1.021", "H -0.433 -1.307 -3.177", "H 0.426 -2.562 -1.308", "H 1.112 -0.277 -1.639", "H -2.466 0.717 -1.093", "H -2.889 -1.540 -0.364", "H -0.178 -1.423 1.839", "H -0.733 0.628 1.224", "H 2.628 0.036 0.347", "H -0.768 2.740 -1.329", "H 1.614 0.790 1.260", "H 1.345 -1.283 1.810", "H 0.185 2.457 -0.135"]}, "notes_on_the_results": {"doubts": ["The highest point of the climb is the reactants' complex, and no saddle, so the barrier is only a rough one."]}, "run_times": ["search by a learned potential (OrbMol-v2) plus a model of solvation, 2 runs (11 to 19 atoms): 298 to 1,193 s each on 16 vCPUs (AMD EPYC).", "convergence of saddles, with the descents to their ends, by B3LYP-D4 in C-PCM water, in PySCF, 4 runs (19 atoms): 288 to 366 s each on 8 vCPUs (AMD EPYC, Intel Xeon).", "relaxation of the lowest candidates by B3LYP-D4 in C-PCM water, in PySCF, 3 runs (19 atoms): 231 to 248 s each on 8 vCPUs (AMD EPYC).", "vibrations by B3LYP-D4 in C-PCM water, in PySCF, 5 runs (19 atoms): 237 to 299 s each on 16 vCPUs (AMD EPYC, Intel Xeon).", "def2-TZVPD single points in PySCF, in four functionals in SMD water, and in ωB97M-V also in C-PCM and a vacuum, 12 runs (2 to 19 atoms): 11 to 304 s each on 4 vCPUs (AMD EPYC, Intel Xeon).", "search by a learned potential (OrbMol-v2) plus a model of solvation, 4 runs (2 to 9 atoms): 10 to 26 s each on 4 vCPUs (AMD EPYC).", "relaxation of the lowest candidates by B3LYP-D4 in C-PCM water, in PySCF, 5 runs (2 to 11 atoms): 12 to 108 s each on 4 vCPUs (AMD EPYC).", "vibrations by B3LYP-D4 in C-PCM water, in PySCF, 5 runs (2 to 11 atoms): 7 to 101 s each on 4 vCPUs (AMD EPYC)."]}